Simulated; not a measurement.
{"property": "adsorption energy", "adsorbate": "RuO4", "adsorbate_name": "ruthenium tetroxide", "adsorbate_formula": "O4Ru", "surface": "bare monoclinic ZrO₂(-111)", "series": ["Adsorption of compounds of Ru on bare monoclinic ZrO₂(-111), changing the ligands", "Adsorption of RuO4 on bare oxides, changing the oxide", "Adsorption of RuO4 on monoclinic ZrO₂(-111), changing how the surface is ended"], "definition": "The energy of the slab with one adsorbate, less those of the relaxed clean slab and the free adsorbate, so that a negative one means binding. It has no zero-point, thermal or spin–orbit term.", "method": "Plane-wave PAW DFT, with a dipole correction and Gaussian smearing of 0.01 eV, extrapolated to none. r²SCAN+rVV10 relaxed the slabs at a cutoff of 570 eV with the Γ point. rev-vdW-DF2, RPBE-D3, HSE06-D3 and ωB97M-V are self-consistent single points on those structures, at 510 eV (570 for ωB97M-V). D3 is the dftd3 library's, with zero damping for RPBE and Becke–Johnson damping for HSE06. The free adsorbate is in a box, at Γ. The DFT code's cutoffs are the middle of a smooth edge, and its single points have its search for lower electronic states. The slab's runs have no spin, and that with the adsorbate was tested for a magnetic state.", "slab": "The slab was cut from the bulk crystal, with 3 trilayers, of which the lowest is held. Its back is bare and relaxed. Its cell has 72 O and 36 Zr, and one adsorbate on one side, which is 0.75 per nm².", "search": "The learned potential PET-MAD with D3 and another learned potential proposed poses from 208 starts and 48 further moves. DFT took a few steps in 10 trials, and went on to relax 4. The search was for the whole molecule, and didn't look for its reactions, whose products may lie much lower. Starts were put in contact, so a barrier may lie between the gas and a structure here.", "known_errors": "Against 25 measured energies of small molecules on bare MgO, TiO₂ and ZnO, r²SCAN+rVV10 passed our check. It missed them by 0.12 eV on average (20% of their mean), always binding too strongly, and changes between like cases by 0.08 eV (23%). The other methods' errors in the energies were 9% in rev-vdW-DF2, 17% in RPBE-D3, 24% in HSE06-D3 and 19% in ωB97M-V. None of those adsorbates had Ru, so this case counts as unchecked. In 76 adsorptions of molecules on silicon and, less often, its oxide and nitride, mostly weak ones, the mean differences from our values corrected to CCSD(T) were 8% (0.05 eV) for r²SCAN+rVV10, 10% for rev-vdW-DF2, 12% for ωB97M-V, 15% for RPBE-D3 and 17% for HSE06-D3. In 70 random cases, two searches that were at least as thorough as this one differed by over 0.05 eV in five (by up to 1.2 eV, or about 50%), and in a sixth only one of them found a minimum with the molecule whole. So a lower structure is missed in a few per cent or more. In 25 cases, 1.3 to 2 times the area moved the energy by 0.02 eV on average (1%), and 0.19 at most. In 27 cases on nine crystalline faces, a slab half as thick again moved it by 0.01 eV on average (1%) and 0.08 at most, but on rutile TiO₂(110) the thickness moved it by up to 0.3 eV (12%).", "adsorption_energy_eV": {"r²SCAN+rVV10": -1.33, "rev-vdW-DF2": -1.01, "RPBE-D3": -0.7, "HSE06-D3": -1.11, "ωB97M-V": -1.04}, "agreement": "The 5 functionals agree on the sign. They span 0.63 eV, or 47% of r²SCAN+rVV10's value.", "log10_of_the_desorption_rate_per_s": {"about": "Only an estimate, which takes the binding energy for the barrier. Its prefactor of 1e16 per second is assumed, and could be off by two or three powers of ten. Each 0.1 eV of error in the energy is about another, and r²SCAN+rVV10 mostly binds too strongly, so the true rate is probably higher, and may lie outside the range. A reaction may come first.", "150 °C": {"r²SCAN+rVV10": 0, "range_over_the_functionals": [0, 8]}, "300 °C": {"r²SCAN+rVV10": 4, "range_over_the_functionals": [4, 10]}}, "in_r²SCAN+rVV10": {"geometry": {"about": "A bond here is a distance within 0.4 Å of the sum of two covalent radii, or 0.3 Å with H.", "binding": "3 of its O are each bonded to 1 Zr of the surface; its Ru is bonded to 1 O of the surface.", "bonds_to_the_surface": {"adsorbate O (which had bonds to 1 Ru) to surface Zr (which had bonds to 6 O)": {"ang": [2.36, 2.48, 2.48], "bond_index_ICOBI": [0.26, 0.19, 0.18]}, "adsorbate Ru (which had bonds to 4 O) to surface O (which had bonds to 3 Zr)": {"ang": [2.22], "bond_index_ICOBI": [0.25]}}, "height_of_its_lowest_O_over_the_outermost_O_ang": 0.93, "its_most_changed_bonds_free_and_adsorbed_ang": {"Ru–O": [[1.682, 1.73], [1.682, 1.72], [1.682, 1.711], [1.682, 1.685]]}, "largest_move_in_the_slab_but_for_H_ang": {"O": 0.19}, "shortest_distance_to_its_periodic_images_ang": 9.59}, "parts_of_the_energy_eV": {"straining_the_slab": 0.2, "straining_the_adsorbate": 0.47, "joining_the_two_in_those_shapes": -2.0}, "rVV10's_term_within_the_whole_eV": -0.4, "bader_charges_e": {"net_on_the_adsorbate's_atoms": -0.23, "at_its_closest_bonds_before_and_after": {"adsorbate O (which had bonds to 1 Ru)": [-0.61, -0.75], "surface Zr (which had bonds to 6 O)": [2.65, 2.67], "adsorbate Ru (which had bonds to 4 O)": [2.42, 2.45], "surface O (which had bonds to 3 Zr)": [-1.36, -1.32]}}, "dipole_of_the_free_adsorbate_debye": 0.0, "shift_of_the_vacuum_level_on_adsorption_eV": -0.01, "vibrations": {"about": "Harmonic and unscaled. The slab is fixed but for atoms bonded to the adsorbate (unless 6.5 or more times as heavy as their partner), so some modes are partly the slab's. The zero-point change is with all of it fixed. The adsorbed list has only modes with over 12% of their kinetic energy on the adsorbate, so it may lack the Ru–O stretching against the surface, in which mostly the slab's lighter atom moves. Modes against the surface are rough, and those under 100 cm⁻¹ aren't listed.", "free_per_cm": [987, 986, 986, 966, 363, 363, 363, 336, 336], "adsorbed_per_cm": [956, 885, 865, 839, 516, 496, 471, 366, 352, 349, 300, 293, 275, 267, 159, 125], "change_of_zero_point_energy_on_adsorption_eV": 0.02}, "other_relaxed_structures": [{"binding": "2 of its O are each bonded to 1 Zr of the surface; its Ru is bonded to 2 O of the surface.", "closest_bonds": ["adsorbate O (which had bonds to 1 Ru) to surface Zr (which had bonds to 6 O), 2.17 Å", "adsorbate O (which had bonds to 1 Ru) to surface Zr (which had bonds to 6 O), 2.23 Å"], "energy_from_the_same_zero_eV": -1.29}, {"binding": "3 of its O are each bonded to 1 Zr of the surface.", "closest_bonds": ["adsorbate O (which had bonds to 1 Ru) to surface Zr (which had bonds to 6 O), 2.38 Å", "adsorbate O (which had bonds to 1 Ru) to surface Zr (which had bonds to 6 O), 2.42 Å"], "energy_from_the_same_zero_eV": -1.19}, {"binding": "2 of its O are each bonded to 1 Zr of the surface; its Ru is bonded to 1 O of the surface.", "closest_bonds": ["adsorbate O (which had bonds to 1 Ru) to surface Zr (which had bonds to 6 O), 2.32 Å", "adsorbate O (which had bonds to 1 Ru) to surface Zr (which had bonds to 6 O), 2.38 Å"], "energy_from_the_same_zero_eV": -1.18}], "structure": {"about": "In Å, from the slab's nearest atom, with z along the outward normal.", "cell_ang": [[11.97, 0.0, 0.0], [-4.981, 11.115, 0.0], [0.0, 0.0, 26.0]], "adsorbate": ["Ru -0.39 -0.07 2.18", "O -1.98 0.05 1.53", "O 0.48 -1.53 1.89", "O 0.48 1.40 2.04", "O -0.68 -0.18 3.84"], "nearest_atoms_of_the_slab": ["O 0.00 0.00 0.00", "Zr -1.99 0.41 -0.81", "Zr 1.18 1.94 -0.27", "Zr 0.55 -2.13 -0.52", "O 2.72 1.02 0.59", "O -3.94 -0.15 -0.51", "O -0.68 -3.68 0.15", "O 0.00 3.82 0.14", "O -3.12 2.20 -0.52", "O 2.57 -1.52 -0.53", "O -3.64 -2.67 0.60", "O -1.51 -1.61 -1.31", "O 1.78 -3.87 -0.34", "O 2.45 3.59 -0.33", "O -0.75 1.97 -1.52"]}}, "orbital_levels_from_the_vacuum_eV": {"about": "A thin slab's edges differ from a thick crystal's, and may be those of either face. An empty level within 1.2 eV of the vacuum is left out.", "r²SCAN+rVV10": {"clean_slab_over_the_whole_zone": {"highest_filled": -6.85, "lowest_empty": -2.74}, "free_adsorbate": {"highest_filled": -9.23, "lowest_empty": -5.73}, "with_the_adsorbate_on_the_mesh": {"highest_filled": -6.88, "lowest_empty": -6.56, "shares_of_those_on_the_adsorbate": [0.0, 0.94]}}, "HSE06": {"clean_slab_over_the_whole_zone": {"highest_filled": -7.54, "lowest_empty": -2.34}, "free_adsorbate": {"highest_filled": -10.05, "lowest_empty": -5.56}, "with_the_adsorbate_on_the_mesh": {"highest_filled": -7.47, "lowest_empty": -6.49, "shares_of_those_on_the_adsorbate": [0.0, 0.95]}}}, "runs_below": "They are those on the slab with its adsorbate, and any that ran out of memory. The references' had like inputs, and are left out with their warnings. The first steps were stopped after six on purpose, which the DFT code can call a failure.", "run_times": ["relaxations with a learned potential, and not DFT (113 atoms): 12 s on one shared H100.", "search for poses with the learned potential PET-MAD-S 1.6.0 and D3 (113 atoms): 1,517 s on 16 vCPUs (AMD EPYC).", "r²SCAN+rVV10 first steps from several poses in the DFT code, 3 runs (113 atoms): 213 to 437 s each on 8 vCPUs (AMD EPYC).", "r²SCAN+rVV10 relaxation (113 atoms): 119 s on 8 vCPUs (AMD EPYC).", "r²SCAN+rVV10 forces at displaced structures, for vibrations, in the DFT code (113 atoms): 2,474 s on 8 vCPUs (AMD EPYC).", "r²SCAN+rVV10 single point, 4 runs (113 atoms): 289 to 359 s each on 8 vCPUs (AMD EPYC).", "rev-vdW-DF2 and RPBE single points (113 atoms): 45 s on 8 vCPUs (AMD EPYC).", "HSE06 single point (113 atoms): 20 s on one H200.", "ωB97M-V single point (113 atoms): 30 s on one H200."]}